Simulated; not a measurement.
{"formula": "Ca2Pd2Sn", "space_group": "C2/c", "property": "Mössbauer parameters", "of": {"nucleus": "119Sn"}, "method": {"name": "r²SCAN", "program": "dft", "known_error": "In our tests its isomer shifts missed 27 measured ones by 0.12 mm/s on average, and its splittings were typically a quarter off, and too large for tin(II)."}, "notes": ["The parameters are for atoms at rest. Velocities are for the γ ray of 23.87 keV. The splitting has the sign of eQVzz, for the excited level's tabulated quadrupole moment Q of −132 mb (Stone, IAEA, INDC(NDS)-0833, 2021).", "The isomer shift is against CaSnO₃ or SnO₂, from the density at the nucleus by a straight line that is fitted to the measured shifts of 27 sites. How well it ranks similar crystals hasn't been tested.", "Spin–orbit coupling is left out, which can move the gradients at and beside Sn. In our tests it moved some heavy elements' by next to nothing, and Bi's in Bi₂Se₃ by over half."], "caution": "The crystal's structure or ground state is in some doubt; see the notes after the results.", "values": {"sites": {"Sn": {"isomer_shift_mm_per_s": 1.76, "quadrupole_splitting_mm_per_s": 0.3, "Vzz_1e21_V_per_m2": -3.61, "asymmetry": 0.29, "Vzz_axis": "along c"}}}, "structure": {"cell": {"a": 10.001, "b": 5.687, "c": 8.258, "beta": 103.51}, "sites": [["Ca", "8f", 0.15, 0.1465, 0.1497], ["Pd", "8f", 0.131, 0.3654, 0.4973], ["Sn", "4e", 0, 0.6527, 0.25]], "relaxed_in": "r²SCAN", "starting_structure": "a calculated one, made by putting other elements into a structure from the Materials Project or the Crystallography Open Database and relaxing it with the learned potential PET-OMat"}, "ground_state": {"method": "r²SCAN", "program": "dft", "energy_above_hull_meV_per_atom": 0, "magnetic_order": "none"}, "notes_on_the_results": {"notes": ["By Löwdin's projections, Sn's valence shell holds 1.42 s and 3.18 p electrons, of which the p orbital along the axis of Vzz holds 1.04 electrons, and the two across it 1.07 each on average. These counts move charge from anions to cations, so they compare only between sites with like neighbours, and to about 0.03 electron. In our tests an imbalance of under 0.2 electron followed the gradient poorly. In a few test crystals an s electron was worth about +3.6 mm/s of shift, and a p electron −0.4.", "The remaining notes are on the crystal's structure and ground state.", "Learned potentials relaxed some other structures of this formula and put them higher, and DFT didn't calculate them, so one may still be lower."]}, "run_times": {"this_property": ["r²SCAN single point with electric field gradients, 2 runs (10 atoms): 18 s (810 k-points) and 32 s (1,600 k-points) on 16 vCPUs (AMD EPYC).", "r²SCAN single point (10 atoms, 405 k-points): 16 s on 16 vCPUs (AMD EPYC).", "Together these used 18 vCPU-minutes."]}}